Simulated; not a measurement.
{"formula": "La2MnN3", "space_group": "P1", "property": "electric field gradients and quadrupole couplings", "method": {"name": "r²SCAN", "program": "dft", "known_error": "In our tests on 74 crystals, none a known magnet or with a U, 83 quadrupole couplings lay typically 10% from the measured ones, but small ones can be far off, and in four salts with nearly degenerate d orbitals Fe's Mössbauer splittings were mostly 1.6 to 3 times too large."}, "notes": ["The gradients are for atoms at rest. Vzz is the tensor's principal value of largest size. A coupling is the size of eQVzz/h, for the isotope's tabulated quadrupole moment Q (Stone, IAEA, INDC(NDS)-0833, 2021). A site's number counts its element's sites in the structure's order.", "The gradients are those of the magnetic state, whose order, uneven filling of the orbitals or slight distortion can give a site a gradient or an asymmetry that the structure's symmetry forbids. Where it makes a site's atoms differ, the largest is given. An NQR line leaves out the hyperfine field of that order, which would split it.", "The remaining notes are on the crystal's structure and ground state.", "r²SCAN can give a metal moments that are too large, or that the real one lacks, and can choose the wrong order."], "caution": "Some of these results are doubtful; see the notes after them.", "values": {"sites": {"La1": {"Vzz_1e21_V_per_m2": -13.7, "asymmetry": 0.22, "isotope": "139La", "quadrupole_coupling_size_MHz": 68.3, "highest_NQR_line_MHz": 14.6}, "La2": {"Vzz_1e21_V_per_m2": 8.22, "asymmetry": 0.42, "isotope": "139La", "quadrupole_coupling_size_MHz": 41.0, "highest_NQR_line_MHz": 8.62}, "La3": {"Vzz_1e21_V_per_m2": -10.3, "asymmetry": 0.31, "isotope": "139La", "quadrupole_coupling_size_MHz": 51.2, "highest_NQR_line_MHz": 10.9}, "La4": {"Vzz_1e21_V_per_m2": -11.6, "asymmetry": 0.59, "isotope": "139La", "quadrupole_coupling_size_MHz": 57.9, "highest_NQR_line_MHz": 12.0}, "La5": {"Vzz_1e21_V_per_m2": -13.2, "asymmetry": 0.09, "isotope": "139La", "quadrupole_coupling_size_MHz": 65.5, "highest_NQR_line_MHz": 14.0}, "La6": {"Vzz_1e21_V_per_m2": 8.58, "asymmetry": 0.42, "isotope": "139La", "quadrupole_coupling_size_MHz": 42.7, "highest_NQR_line_MHz": 8.99}, "La7": {"Vzz_1e21_V_per_m2": -11.4, "asymmetry": 0.38, "isotope": "139La", "quadrupole_coupling_size_MHz": 56.6, "highest_NQR_line_MHz": 11.9}, "La8": {"Vzz_1e21_V_per_m2": -11.5, "asymmetry": 0.41, "isotope": "139La", "quadrupole_coupling_size_MHz": 57.0, "highest_NQR_line_MHz": 12.0}, "Mn1": {"Vzz_1e21_V_per_m2": 3.89, "asymmetry": 0.59, "Vzz_axis": "at 41° to its shortest bond (to N)", "isotope": "55Mn", "quadrupole_coupling_size_MHz": 31.1, "highest_NQR_line_MHz": 8.8}, "Mn2": {"Vzz_1e21_V_per_m2": -3.2, "asymmetry": 0.86, "Vzz_axis": "at 69° to its shortest bond (to N)", "isotope": "55Mn", "quadrupole_coupling_size_MHz": 25.5, "highest_NQR_line_MHz": 6.91}, "Mn3": {"Vzz_1e21_V_per_m2": -2.29, "asymmetry": 0.62, "Vzz_axis": "along b", "isotope": "55Mn", "quadrupole_coupling_size_MHz": 18.2, "highest_NQR_line_MHz": 5.14}, "Mn4": {"Vzz_1e21_V_per_m2": 4.1, "asymmetry": 0.75, "Vzz_axis": "at 40° to its shortest bond (to N)", "isotope": "55Mn", "quadrupole_coupling_size_MHz": 32.7, "highest_NQR_line_MHz": 9.01}, "N1": {"Vzz_1e21_V_per_m2": 0.59, "asymmetry": 0.39, "isotope": "14N", "quadrupole_coupling_size_MHz": 0.291, "highest_NQR_line_MHz": 0.247}, "N2": {"Vzz_1e21_V_per_m2": -1.19, "asymmetry": 0.49, "isotope": "14N", "quadrupole_coupling_size_MHz": 0.59, "highest_NQR_line_MHz": 0.514}, "N3": {"Vzz_1e21_V_per_m2": -1.09, "asymmetry": 0.63, "isotope": "14N", "quadrupole_coupling_size_MHz": 0.541, "highest_NQR_line_MHz": 0.491}, "N4": {"Vzz_1e21_V_per_m2": -1.51, "asymmetry": 0.34, "isotope": "14N", "quadrupole_coupling_size_MHz": 0.748, "highest_NQR_line_MHz": 0.623}, "N5": {"Vzz_1e21_V_per_m2": 1.46, "asymmetry": 0.91, "isotope": "14N", "quadrupole_coupling_size_MHz": 0.719, "highest_NQR_line_MHz": 0.703}, "N6": {"Vzz_1e21_V_per_m2": -2.31, "asymmetry": 0.11, "isotope": "14N", "quadrupole_coupling_size_MHz": 1.14, "highest_NQR_line_MHz": 0.889}, "N7": {"Vzz_1e21_V_per_m2": 1.44, "asymmetry": 0.53, "isotope": "14N", "quadrupole_coupling_size_MHz": 0.712, "highest_NQR_line_MHz": 0.629}, "N8": {"Vzz_1e21_V_per_m2": -1.52, "asymmetry": 0.6, "isotope": "14N", "quadrupole_coupling_size_MHz": 0.75, "highest_NQR_line_MHz": 0.675}, "N9": {"Vzz_1e21_V_per_m2": -1.56, "asymmetry": 0.59, "isotope": "14N", "quadrupole_coupling_size_MHz": 0.771, "highest_NQR_line_MHz": 0.691}, "N10": {"Vzz_1e21_V_per_m2": -1.48, "asymmetry": 0.41, "isotope": "14N", "quadrupole_coupling_size_MHz": 0.729, "highest_NQR_line_MHz": 0.622}, "N11": {"Vzz_1e21_V_per_m2": 1.91, "asymmetry": 0.77, "isotope": "14N", "quadrupole_coupling_size_MHz": 0.944, "highest_NQR_line_MHz": 0.889}, "N12": {"Vzz_1e21_V_per_m2": 0.98, "asymmetry": 0.57, "isotope": "14N", "quadrupole_coupling_size_MHz": 0.484, "highest_NQR_line_MHz": 0.432}}}, "structure": {"cell": {"a": 5.51, "b": 6.171, "c": 12.059, "alpha": 88.31, "beta": 86.34, "gamma": 63.71}, "sites": [["La", "1a", 0, 0, 0], ["La", "1a", 0.0623, 0.8098, 0.3008], ["La", "1a", 0.1856, 0.6155, 0.7128], ["La", "1a", 0.3832, 0.1917, 0.226], ["La", "1a", 0.484, 0.9992, 0.7918], ["La", "1a", 0.6062, 0.8147, 0.4956], ["La", "1a", 0.68, 0.6153, 0.0796], ["La", "1a", 0.9131, 0.1953, 0.5685], ["Mn", "1a", 0.302, 0.3992, 0.981], ["Mn", "1a", 0.3356, 0.41, 0.475], ["Mn", "1a", 0.7536, 0.4052, 0.3179], ["Mn", "1a", 0.7784, 0.3985, 0.8127], ["N", "1a", 0.0297, 0.4157, 0.3971], ["N", "1a", 0.0353, 0.4075, 0.8997], ["N", "1a", 0.1741, 0.7652, 0.5192], ["N", "1a", 0.175, 0.6008, 0.1058], ["N", "1a", 0.3822, 0.2104, 0.6165], ["N", "1a", 0.4509, 0.5723, 0.8973], ["N", "1a", 0.5032, 0.0676, 0.0135], ["N", "1a", 0.5615, 0.757, 0.2723], ["N", "1a", 0.6671, 0.1655, 0.3951], ["N", "1a", 0.707, 0.6065, 0.687], ["N", "1a", 0.8755, 0.2167, 0.1789], ["N", "1a", 0.916, 0.0597, 0.7835]], "relaxed_in": "r²SCAN", "starting_structure": "a calculated one from the Alexandria database"}, "ground_state": {"method": "r²SCAN", "program": "dft", "energy_above_hull_meV_per_atom": 9, "magnetic_order": "ferrimagnetic"}, "notes_on_the_results": {"notes": ["By Löwdin's projections, Mn1's d orbitals hold 5.37 electrons, and dxy + dx²−y² − (dxz + dyz)/2 − dz² is +0.02, with z along the axis of Vzz; Mn2's d orbitals hold 5.40 electrons, and dxy + dx²−y² − (dxz + dyz)/2 − dz² is 0.00, with z along the axis of Vzz; Mn4's d orbitals hold 5.36 electrons, and dxy + dx²−y² − (dxz + dyz)/2 − dz² is +0.02, with z along the axis of Vzz. These counts move charge from anions to cations, so they compare only between sites with like neighbours, and to about 0.03 electron. A positive imbalance makes Vzz more positive, but uneven p orbitals, which aren't counted, often outweigh it.", "At La1, La2, La3, La4, La5, La6, La7, La8, N1, N2, N3, N4, N5, N6, N7, N8, N9, N10, N11 and N12, a coarser mesh of k-points may change the gradient by up to a quarter, or by 0.04 × 10²¹ V/m² where it is small.", "Where the asymmetry is near 1, Vzz's sign and axis say little.", "The remaining notes are on the crystal's structure and ground state.", "The crystal's relaxation began in space group C2/c with 24 atoms in the primitive cell, and didn't keep that symmetry.", "The crystal lies 9 meV per atom above another structure of this formula, one built by analogy with a form of Ce₂MnN₃, in space group Immm.", "Against the structure on which the magnetic orders were first compared, the lowest one's relaxation shifts atoms by up to 0.20 Å."]}, "run_times": {"this_property": ["r²SCAN single point with electric field gradients, 2 runs (24 atoms, spin-polarised): 4.5 min (252 k-points) and 12 min (648 k-points) on 16 vCPUs.", "r²SCAN single point (24 atoms, 240 k-points, spin-polarised): 4.3 min on 16 vCPUs (AMD EPYC).", "Together these used 5.4 vCPU-hours."]}}